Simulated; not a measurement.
{"formula": "Nb3TeAt7", "space_group": "P3m1", "property": "relaxed structure and formation energy", "method": {"name": "r²SCAN+rVV10", "program": "our DFT code", "known_error": "On layered crystals in our tests, it missed measured formation enthalpies by 0.08 eV per atom and volumes by 1.9% on average."}, "notes": ["A learned potential took the relaxation's first steps, and DFT finished it. No distortion of lower symmetry was looked for, except any that an order of spins or orbitals brings, so the crystal may be unstable against one.", "The values with spin–orbit coupling rest on a further run, with no atom moved. All the others leave it out. In our tests on six compounds, our DFT code and VASP differed by 0.01 eV per atom on average in the coupling's effect on the formation energy. The states at the Fermi level that it has with the coupling are averaged over about 0.1 eV.", "The hull is built from a list of measured and predicted phases of these elements, in the same method. Most of those were relaxed by a learned potential and then loosely by DFT, which in a few left the potential's cell as it was.", "A label such as At1 counts that element's sites, in the structure's order.", "Nearly all the compounds of At from which the hull is built are copies of like elements' compounds, so a missing competing phase is likelier than usual.", "Spin–orbit coupling, left out unless a result names it, is strong in At. In our r²SCAN tests it raised four astatides' formation energies by 0.2 eV per At atom, lowered KAtF₄'s by as much, and narrowed the astatides' gaps by up to 0.9 eV.", "Astatine has no stable isotope, so this crystal is radioactive.", "With spin–orbit coupling a gap in r²SCAN+rVV10 is usually too narrow, so it needn't be nearer the real one than the gap without."], "caution": "Some of these results are doubtful; see the notes after them.", "structure": {"cell": {"a": 7.861, "c": 7.071}, "sites": [["Nb", "3d", 0.1291, 0.8709, 0], ["Te", "1a", 0, 0, 0.2921], ["At", "1b", "1/3", "2/3", 0.7848], ["At", "3d", 0.502, 0.498, 0.2274], ["At", "3d", 0.8301, 0.1699, 0.7294]], "relaxed_in": "r²SCAN+rVV10", "before_relaxation": {"source": "a guess, made by putting other elements into another crystal's structure, with its cell estimated from like compounds, by learned potentials and a fit to DFT's volumes", "space_group": "P3m1", "cell": {"a": 7.872, "c": 7.641}, "sites": [["Nb", "3d", 0.1281, 0.8719, 0], ["Te", "1a", 0, 0, 0.2825], ["At", "1b", "1/3", "2/3", 0.7953], ["At", "3d", 0.5038, 0.4962, 0.2072], ["At", "3d", 0.8291, 0.1709, 0.7364]]}}, "values": {"formation_energy_eV_per_atom": -0.437, "energy_above_hull_meV_per_atom": 0, "band_gap_eV": 0.45, "gap_is_direct": true, "least_direct_gap_eV": 0.45, "density_g_per_cm3": 8.23, "volume_Å3_per_atom": 34.4, "magnetic_order": "none", "formation_energy_with_spin_orbit_eV_per_atom": -0.331, "band_gap_with_spin_orbit_eV": 0.0, "states_at_fermi_level_with_spin_orbit_per_eV_per_atom": 0.07, "dimensions_of_bonding": 2, "is_polar": true, "nearest_neighbours_Å": {"Nb–Te": 2.71, "Nb–At": 2.84}, "neighbours": {"Nb": "1 Te at 2.71 Å, 5 At (2 at 2.84, 2 at 3.03 and 1 at 3.17 Å) and 2 Nb at 3.05 Å [NbTeAt₅ octahedron, uneven bonds, angles 77 to 112°]", "Te": "3 Nb at 2.71 Å", "At1": "3 Nb at 3.17 Å", "At2": "2 Nb at 3.03 Å (105° apart)", "At3": "2 Nb at 2.84 Å (65° apart)"}, "lowest_mixture_of_other_formulas": [{"formula": "Nb3At8", "space_group": "R-3m", "share_of_atoms": 0.667, "formation_energy_eV_per_atom": -0.379, "structure_is_by_analogy": true}, {"formula": "NbTeAt", "space_group": "F-43m", "share_of_atoms": 0.182, "formation_energy_eV_per_atom": -0.486, "structure_is_by_analogy": true}, {"formula": "NbTeAt3", "space_group": "P2/c", "share_of_atoms": 0.151, "formation_energy_eV_per_atom": -0.363, "structure_is_by_analogy": true}], "energy_above_that_mixture_meV_per_atom": -41}, "notes_on_the_results": {"notes": ["With a gap as narrow as this crystal's, r²SCAN+rVV10 can put the wrong valley lowest, as it does in Ge.", "The strongest bonds, judged by their lengths, form layers, and the shortest contact between those is Te–At at 3.86 Å.", "The formation energy is relative to bcc Nb, trigonal Te and solid At₂ (a calculated form, as the solid has never been made).", "Another structure of this formula, one built by analogy with a form of Nb₃TeI₇, in space group P6_3mc, lies 1 meV per atom below the crystal, which counts as a tie, and has nearly the same volume.", "The relaxed crystal is itself among the listed phases, one built by analogy with a form of Nb₃TeI₇.", "No moments survive from a start with parallel spins.", "The band gap is direct, at Γ.", "With spin–orbit coupling it has no gap, as the valence and conduction bands touch.", "In r²SCAN+rVV10, a gap as narrow as this crystal's is often half the real one, or less."]}, "run_times": {"relaxation_and_ground_state": ["The learned potential PET-MAD, first guess at the structure, which DFT may not use (11 atoms): 16 s on 4 vCPUs (AMD EPYC).", "Our DFT code, r²SCAN+rVV10 single point, 3 runs (11 atoms): from 60 s (48 k-points) to 2.7 min (3×3×3 k-mesh, spin-polarised) on 4 vCPUs (Intel Xeon), summing to 5.5 min.", "Our DFT code, r²SCAN+rVV10 relaxation, 2 runs (11 atoms): 47 s (150 k-points, 2 steps) and 8.7 min (4×4×4 k-mesh, 26 steps) on 16 vCPUs (Intel Xeon).", "Our DFT code, r²SCAN+rVV10 single point with band energies (11 atoms, 80 k-points, bands at 51 k-points): 45 s on 16 vCPUs (Intel Xeon).", "Our DFT code, r²SCAN+rVV10 single point with band energies (11 atoms, 80 k-points, bands at 3 k-points): 1.8 min on 4 vCPUs (Intel Xeon).", "Our DFT code, r²SCAN+rVV10+SOC single point with band energies (11 atoms, 48 k-points, bands at 6 k-points): 2.8 min on 16 vCPUs (Intel Xeon).", "Our DFT code, r²SCAN+rVV10+SOC single point with density of states (11 atoms, 4×4×4 k-mesh, 8×8×8 k-mesh for the density of states): 8.4 min on 16 vCPUs (Intel Xeon).", "Together these used 6.2 vCPU-hours."]}}